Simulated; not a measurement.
{"material": "amorphous Si₉₅H₅ at 2.404 g/cm³", "nominal_atomic_percent": {"H": 5.0, "Si": 95.0}, "how_its_cells_were_made": "Learned potentials (NEPs) cooled 6 melts of about 104 atoms (starting temperature 1900 to 2200 K) at 4.3 to 18 K/ps, at the stated density. Of several coolings of each, the amorphous one of lowest energy was annealed by the learned potential PET-MAD. The amorphous ones were 5 from NEP89 and 1 from the NEP fitted to PBEsol. VASP, in r²SCAN+rVV10 without spin, then relaxed each glass's atoms at 0 K. Springs hindered gas molecules from forming while it was hot. The density is an input. So fast a quench leaves far more dangling bonds than a real film has, and the composition may really crystallise or unmix.", "cell": "Number 2 of 6. One cell's values scatter about the glass's.", "atoms_in_the_cell": {"H": 4, "Si": 98}, "structure": {"method": "A learned potential's quench, last relaxed in r²SCAN+rVV10 by our DFT code.", "cubic_cell_side_angstrom": 12.394, "positions_angstrom": {"H": [[5.88, 9.06, 1.9], [3.64, 5.69, 1.65], [12.05, 3.01, 8.13], [6.45, 11.0, 1.04]], "Si": [[0.41, 5.77, 5.33], [3.63, 10.88, 0.28], [1.66, 11.01, 11.41], [7.65, 2.85, 12.21], [6.55, 6.48, 3.13], [11.75, 10.98, 12.02], [9.37, 0.72, 9.05], [7.31, 10.55, 10.57], [4.25, 8.63, 9.6], [8.15, 0.95, 1.03], [9.44, 3.91, 11.1], [4.98, 9.21, 7.46], [6.56, 3.58, 5.28], [5.26, 7.93, 4.34], [11.6, 5.48, 1.25], [0.0, 7.65, 1.11], [3.49, 10.63, 6.35], [10.09, 4.0, 6.98], [6.82, 3.52, 8.93], [1.65, 3.21, 3.1], [2.12, 9.03, 10.36], [3.78, 3.87, 12.28], [5.24, 3.65, 7.25], [9.13, 3.08, 8.89], [8.25, 8.46, 7.5], [2.06, 4.59, 6.4], [7.77, 11.12, 0.34], [3.99, 2.04, 10.84], [7.76, 6.99, 0.84], [3.57, 1.83, 4.86], [3.95, 11.89, 8.26], [6.93, 1.3, 5.46], [9.92, 8.06, 4.12], [5.9, 1.35, 1.69], [7.14, 0.2, 9.51], [11.96, 10.76, 3.75], [1.06, 0.57, 10.25], [3.57, 7.17, 1.44], [0.59, 8.69, 8.71], [4.0, 0.76, 0.43], [9.12, 0.59, 5.43], [7.16, 6.47, 7.45], [4.08, 1.67, 7.1], [1.43, 1.22, 4.28], [10.55, 2.94, 3.59], [8.4, 6.04, 11.13], [0.76, 4.86, 10.04], [11.75, 3.97, 11.76], [2.42, 2.43, 1.05], [8.77, 9.16, 1.14], [0.57, 1.98, 12.11], [11.93, 6.67, 9.18], [12.07, 0.33, 1.09], [1.12, 3.35, 8.22], [8.96, 11.64, 7.23], [4.57, 11.13, 4.21], [1.2, 11.95, 2.69], [1.48, 9.41, 6.57], [11.22, 6.07, 7.04], [1.29, 7.85, 4.8], [1.98, 7.56, 12.21], [3.34, 4.1, 4.4], [11.17, 10.11, 9.05], [8.42, 3.73, 3.05], [10.19, 8.06, 6.37], [3.85, 5.53, 7.52], [3.07, 10.46, 2.54], [2.67, 5.57, 11.17], [6.51, 9.88, 4.54], [12.2, 4.56, 3.3], [5.15, 7.09, 6.46], [5.31, 9.6, 11.4], [3.12, 8.25, 3.41], [5.49, 4.45, 3.38], [4.32, 6.31, 9.69], [0.48, 1.09, 6.4], [6.62, 5.71, 9.63], [10.82, 2.13, 5.75], [9.02, 9.23, 9.53], [10.17, 1.07, 2.19], [5.8, 3.65, 1.16], [12.06, 8.5, 3.28], [8.55, 9.79, 3.37], [9.84, 11.71, 3.64], [11.28, 12.15, 10.02], [8.25, 4.97, 6.0], [9.31, 5.39, 1.76], [5.35, 0.83, 3.86], [2.59, 1.68, 8.94], [6.98, 10.27, 6.81], [10.73, 10.24, 6.86], [6.25, 2.02, 10.55], [10.8, 8.87, 0.01], [0.13, 11.21, 5.93], [6.06, 0.18, 7.41], [8.66, 6.12, 4.0], [10.12, 7.51, 10.57], [5.63, 8.08, 0.79]]}}, "density": {"method": "It's an input.", "g_per_cm3": 2.4}, "pressure": {"method": "The static pressure at that density, in r²SCAN+rVV10 by our DFT code.", "known_error": "It was within 1.5 GPa of VASP's in 19 films. It depends on the quench, and isn't a prediction of a deposited film's stress.", "gpa": 3.7}, "thermal_conductivity": {"method": "Calculated by the harmonic theory of Allen and Feldman, in r²SCAN+rVV10 without spin, by our plane-wave PAW DFT code. That relaxed the cell's atoms again at its volume, to 0.003 eV/Å, and found its force constants by perturbation theory, at 500 eV and the k-point (¼, ¼, ¼). They were interpolated to 4×4×4 wavevectors. The long-ranged forces of the Born charges are left out in this cell, where the filled and empty levels at that k-point, which may be a defect's, lie within 0.5 eV, and the levels there are smeared by 0.05 eV. A mode's diffusivity sums its couplings to the others by the heat flux, and we gave that sum's delta function a Gaussian's standard deviation of 1.1 meV, which is four spacings of the lower half of the modes. The modes have Bose–Einstein statistics, and the structure is frozen at every temperature. Anharmonicity, the long free paths of sound waves, any electrons' heat and a film's interfaces are left out.", "known_error": "It failed its check, and can read far too low. For 17 films of silicon nitride, silicon and carbon at room temperature, it gave a median 0.7 of the measured value, and 0.4 to 1.0 for eight in ten. It told them apart no better than one constant does. Hydrogenated silicon came out at a third of the measured value, and a bulk diamond-like carbon at under a tenth. Three carbon films read 0.8 to 1.5 at room temperature, and 0.4 to 0.9 at 100 K.", "cautions": ["Some of these results are doubtful; see the notes after them."], "at_300_k_w_per_m_k": 0.814, "along_x_y_and_z_at_300_k_w_per_m_k": [0.848, 0.781, 0.813], "by_temperature_w_per_m_k": {"100 K": 0.482, "150 K": 0.637, "200 K": 0.727, "250 K": 0.78, "300 K": 0.814, "400 K": 0.851, "500 K": 0.87, "600 K": 0.88}, "notes_on_the_results": {"cautions": ["In this cell, halving or doubling the Gaussian changes the value at 300 K by 11%.", "In this cell, halving or doubling the Gaussian changes the value at 100 K by 15%."]}}, "run_times": ["r²SCAN+rVV10 relaxation, perturbation theory and Allen–Feldman sums in our DFT code (102 atoms): 1,429 s on 16 vCPUs (AMD EPYC)."]}